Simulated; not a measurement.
{"material": "amorphous Ta₀.₆Ge₀.₄O₂.₃ on 4H-SiC", "family": "amorphous insulators on GaN and silicon carbide", "design": {"channel": "4H-SiC", "host": "Ta", "guest": "Ge", "share": 0.4, "nitrogen": 0}, "what": "one periodic stack of amorphous Ta₀.₆Ge₀.₄O₂.₃ and 4H-SiC(0001), with two interfaces", "formula": "Ta18C120Ge12H24O81Si120", "method": "Quenched from the melt with the learned potential PET-MAD, and partly relaxed in r²SCAN with the channel's inner planes held. The barriers use this stack's line-up, HSE06 edges for the channel, and dielectric-dependent PBE0 edges for the vibrating glass. The channel is two mirrored halves, whose backs are capped with hydrogen and face each other across a gap.", "check_against_measurements": {"summary": "Barriers for holes were compared with 18 photoemission values from three groups, mostly of simple oxides on GaN. A change of insulator within one group's values was 0.63 eV off, against 1.03 eV for predicting no change, but among the metal oxides alone it was hardly better than predicting no change. Barriers for electrons failed the same check (1.6 eV off, no better than no change), and oxynitrides, the interface's own dipole and the other properties are unchecked.", "properties": {"barrier for holes": {"bar": "missed, with an error in a change of 0.63 eV, where 0.5 was allowed and predicting no change gives 1.03", "least_change_taken_as_resolved": "0.65 eV"}}, "failed": {"barrier for electrons": "an error in a change of 1.63 eV, against a bar of 0.50 and 1.60 for predicting no change"}}, "known_limit": "Against 12 measured cases on GaN and SiC, ten of this method's conduction edges were within about 0.8 eV, as often high as low. MgO's was about 3 eV too low, and that of an oxide of Al and Ti 1.5 eV too high. So a change in the barrier for electrons between insulators was no better than predicting none.", "caveats": ["By our own rule, a cell is partly crystallised if its cations' strongest Bragg peak is over half a perfect crystal's. Glassy ones have 0.15 to 0.4 of it, and some lie between.", "The hybrid's gaps of these glasses can miss those of real films by about 2 eV either way. Silica's is 9.9 eV against a measured 8.9 (Afanas'ev and Stesmans, 2000), and MgO's barriers on GaN are 2.3 eV for holes and 0.1 for electrons, against a measured 1.2 and 2.8 (Supardan and colleagues, 2019)."], "quench_ps": 13.8, "partly_crystallised": false, "strongest_bragg_peak_of_the_cations": 0.245, "barriers_ev": {"electrons": 0.3, "holes": 2.821}, "r2scan_gap_at_one_k_point_ev": 2.018, "largest_force_left_ev_angstrom": 0.052, "structure_from_learned_potential": {"lattice_angstrom": [[9.228, 5.328, 0.0], [-9.228, 5.328, 0.0], [0.0, 0.0, 46.095]], "sites_fractional": [["Si", 1.0, 0.5056, 0.5943], ["Si", 0.1692, 0.8362, 0.595], ["Si", 0.0051, 0.0168, 0.599], ["Si", 0.1706, 0.341, 0.5937], ["Si", 0.3345, 0.6703, 0.5931], ["Si", 0.336, 0.1718, 0.5945], ["Si", 0.5023, 0.5025, 0.5945], ["Si", 0.6656, 0.8372, 0.5953], ["Si", 0.498, 1.0, 0.5934], ["Si", 0.6672, 0.3362, 0.5932], ["Si", 0.8379, 0.673, 0.596], ["Si", 0.8253, 0.1632, 0.5952], ["C", 0.1673, 0.6703, 0.58], ["C", 0.3326, 0.0031, 0.581], ["C", 0.1692, 0.1721, 0.5816], ["C", 0.337, 0.5048, 0.5804], ["C", 0.5011, 0.836, 0.5796], ["C", 0.5006, 0.3362, 0.5799], ["C", 0.6692, 0.6708, 0.5822], ["C", 0.8358, 0.0023, 0.5819], ["C", 0.6644, 0.1684, 0.5802], ["C", 0.8332, 0.5045, 0.5806], ["C", 0.0039, 0.8437, 0.5835], ["C", 0.9974, 0.3342, 0.5823], ["Si", 0.1666, 0.6674, 0.5397], ["Si", 0.3329, 0.0003, 0.54], ["Si", 0.1664, 0.1667, 0.5404], ["Si", 0.3342, 0.5008, 0.5397], ["Si", 0.5004, 0.8338, 0.5395], ["Si", 0.4999, 0.3337, 0.5396], ["Si", 0.6673, 0.6674, 0.5406], ["Si", 0.8344, 0.0002, 0.5407], ["Si", 0.6664, 0.1667, 0.5397], ["Si", 0.8332, 0.5011, 0.54], ["Si", 0.0007, 0.836, 0.5412], ["Si", 0.999, 0.3331, 0.5406], ["C", 0.1667, 0.5, 0.5263], ["C", 0.3333, 0.8333, 0.5263], ["C", 0.1667, 1.0, 0.5263], ["C", 0.3333, 0.3333, 0.5263], ["C", 0.5, 0.6667, 0.5263], ["C", 0.5, 0.1667, 0.5263], ["C", 0.6667, 0.5, 0.5263], ["C", 0.8333, 0.8333, 0.5263], ["C", 0.6667, 1.0, 0.5263], ["C", 0.8333, 0.3333, 0.5263], ["C", 0.0, 0.6667, 0.5263], ["C", 0.0, 0.1667, 0.5263], ["Si", 0.1667, 0.5, 0.4853], ["Si", 0.3333, 0.8333, 0.4853], ["Si", 0.1667, 1.0, 0.4853], ["Si", 0.3333, 0.3333, 0.4853], ["Si", 0.5, 0.6667, 0.4853], ["Si", 0.5, 0.1667, 0.4853], ["Si", 0.6667, 0.5, 0.4853], ["Si", 0.8333, 0.8333, 0.4853], ["Si", 0.6667, 1.0, 0.4853], ["Si", 0.8333, 0.3333, 0.4853], ["Si", 0.0, 0.6667, 0.4853], ["Si", 0.0, 0.1667, 0.4853], ["C", 0.1667, 0.6667, 0.4716], ["C", 0.3333, 0.0, 0.4716], ["C", 0.1667, 0.1667, 0.4716], ["C", 0.3333, 0.5, 0.4716], ["C", 0.5, 0.8333, 0.4716], ["C", 0.5, 0.3333, 0.4716], ["C", 0.6667, 0.6667, 0.4716], ["C", 0.8333, 0.0, 0.4716], ["C", 0.6667, 0.1667, 0.4716], ["C", 0.8333, 0.5, 0.4716], ["C", 0.0, 0.8333, 0.4716], ["C", 0.0, 0.3333, 0.4716], ["Si", 0.1667, 0.6667, 0.4306], ["Si", 0.3333, 0.0, 0.4306], ["Si", 0.1667, 0.1667, 0.4306], ["Si", 0.3333, 0.5, 0.4306], ["Si", 0.5, 0.8333, 0.4306], ["Si", 0.5, 0.3333, 0.4306], ["Si", 0.6667, 0.6667, 0.4306], ["Si", 0.8333, 0.0, 0.4306], ["Si", 0.6667, 0.1667, 0.4306], ["Si", 0.8333, 0.5, 0.4306], ["Si", 0.0, 0.8333, 0.4306], ["Si", 0.0, 0.3333, 0.4306], ["C", 1.0, 0.5, 0.4171], ["C", 0.1667, 0.8333, 0.4171], ["C", 0.0, 0.0, 0.4171], ["C", 0.1667, 0.3333, 0.4171], ["C", 0.3333, 0.6667, 0.4171], ["C", 0.3333, 0.1667, 0.4171], ["C", 0.5, 0.5, 0.4171], ["C", 0.6667, 0.8333, 0.4171], ["C", 0.5, 1.0, 0.4171], ["C", 0.6667, 0.3333, 0.4171], ["C", 0.8333, 0.6667, 0.4171], ["C", 0.8333, 0.1667, 0.4171], ["Si", 1.0, 0.5, 0.376], ["Si", 0.1667, 0.8333, 0.376], ["Si", 0.0, 0.0, 0.376], ["Si", 0.1667, 0.3333, 0.376], ["Si", 0.3333, 0.6667, 0.376], ["Si", 0.3333, 0.1667, 0.376], ["Si", 0.5, 0.5, 0.376], ["Si", 0.6667, 0.8333, 0.376], ["Si", 0.5, 1.0, 0.376], ["Si", 0.6667, 0.3333, 0.376], ["Si", 0.8333, 0.6667, 0.376], ["Si", 0.8333, 0.1667, 0.376], ["C", 0.1667, 0.6667, 0.3623], ["C", 0.3333, 0.0, 0.3623], ["C", 0.1667, 0.1667, 0.3623], ["C", 0.3333, 0.5, 0.3623], ["C", 0.5, 0.8333, 0.3623], ["C", 0.5, 0.3333, 0.3623], ["C", 0.6667, 0.6667, 0.3623], ["C", 0.8333, 0.0, 0.3623], ["C", 0.6667, 0.1667, 0.3623], ["C", 0.8333, 0.5, 0.3623], ["C", 0.0, 0.8333, 0.3623], ["C", 0.0, 0.3333, 0.3623], ["H", 0.1667, 0.6667, 0.3391], ["H", 0.3333, 0.0, 0.3391], ["H", 0.1667, 0.1667, 0.3391], ["H", 0.3333, 0.5, 0.3391], ["H", 0.5, 0.8333, 0.3391], ["H", 0.5, 0.3333, 0.3391], ["H", 0.6667, 0.6667, 0.3391], ["H", 0.8333, 0.0, 0.3391], ["H", 0.6667, 0.1667, 0.3391], ["H", 0.8333, 0.5, 0.3391], ["H", 0.0, 0.8333, 0.3391], ["H", 0.0, 0.3333, 0.3391], ["Si", 0.9966, 0.4986, 0.0027], ["Si", 0.1612, 0.8374, 0.9985], ["Si", 0.9955, 0.001, 0.0027], ["Si", 0.1649, 0.3336, 0.001], ["Si", 0.3249, 0.6633, 0.9976], ["Si", 0.3235, 0.1618, 0.9971], ["Si", 0.4985, 0.5015, 0.9996], ["Si", 0.6689, 0.835, 0.9988], ["Si", 0.5066, 0.0084, 0.9974], ["Si", 0.6685, 0.3367, 0.0006], ["Si", 0.8328, 0.6644, 0.0007], ["Si", 0.8352, 0.1703, 0.003], ["C", 0.1643, 0.6695, 0.0128], ["C", 0.3347, 0.0013, 0.0115], ["C", 0.1655, 0.1684, 0.0142], ["C", 0.3328, 0.5025, 0.0132], ["C", 0.4971, 0.8334, 0.0102], ["C", 0.4958, 0.3315, 0.0115], ["C", 0.6656, 0.667, 0.0131], ["C", 0.8288, 0.0001, 0.015], ["C", 0.6664, 0.1695, 0.0143], ["C", 0.8321, 0.4997, 0.0152], ["C", 0.9967, 0.8331, 0.0146], ["C", 0.0016, 0.3355, 0.0156], ["Si", 0.1669, 0.668, 0.0542], ["Si", 0.3339, 0.0005, 0.0534], ["Si", 0.1672, 0.1673, 0.0548], ["Si", 0.3336, 0.5009, 0.0543], ["Si", 0.499, 0.8332, 0.0533], ["Si", 0.4985, 0.3324, 0.0537], ["Si", 0.6664, 0.6669, 0.0543], ["Si", 0.8321, 0.9993, 0.0553], ["Si", 0.6659, 0.1668, 0.0549], ["Si", 0.8331, 0.4999, 0.0554], ["Si", 0.9996, 0.8329, 0.0549], ["Si", 0.0006, 0.3337, 0.0557], ["C", 0.1667, 0.5, 0.0682], ["C", 0.3333, 0.8333, 0.0682], ["C", 0.1667, 1.0, 0.0682], ["C", 0.3333, 0.3333, 0.0682], ["C", 0.5, 0.6667, 0.0682], ["C", 0.5, 0.1667, 0.0682], ["C", 0.6667, 0.5, 0.0682], ["C", 0.8333, 0.8333, 0.0682], ["C", 0.6667, 1.0, 0.0682], ["C", 0.8333, 0.3333, 0.0682], ["C", 0.0, 0.6667, 0.0682], ["C", 0.0, 0.1667, 0.0682], ["Si", 0.1667, 0.5, 0.1092], ["Si", 0.3333, 0.8333, 0.1092], ["Si", 0.1667, 1.0, 0.1092], ["Si", 0.3333, 0.3333, 0.1092], ["Si", 0.5, 0.6667, 0.1092], ["Si", 0.5, 0.1667, 0.1092], ["Si", 0.6667, 0.5, 0.1092], ["Si", 0.8333, 0.8333, 0.1092], ["Si", 0.6667, 1.0, 0.1092], ["Si", 0.8333, 0.3333, 0.1092], ["Si", 0.0, 0.6667, 0.1092], ["Si", 0.0, 0.1667, 0.1092], ["C", 0.1667, 0.6667, 0.1229], ["C", 0.3333, 0.0, 0.1229], ["C", 0.1667, 0.1667, 0.1229], ["C", 0.3333, 0.5, 0.1229], ["C", 0.5, 0.8333, 0.1229], ["C", 0.5, 0.3333, 0.1229], ["C", 0.6667, 0.6667, 0.1229], ["C", 0.8333, 0.0, 0.1229], ["C", 0.6667, 0.1667, 0.1229], ["C", 0.8333, 0.5, 0.1229], ["C", 0.0, 0.8333, 0.1229], ["C", 0.0, 0.3333, 0.1229], ["Si", 0.1667, 0.6667, 0.1639], ["Si", 0.3333, 0.0, 0.1639], ["Si", 0.1667, 0.1667, 0.1639], ["Si", 0.3333, 0.5, 0.1639], ["Si", 0.5, 0.8333, 0.1639], ["Si", 0.5, 0.3333, 0.1639], ["Si", 0.6667, 0.6667, 0.1639], ["Si", 0.8333, 0.0, 0.1639], ["Si", 0.6667, 0.1667, 0.1639], ["Si", 0.8333, 0.5, 0.1639], ["Si", 0.0, 0.8333, 0.1639], ["Si", 0.0, 0.3333, 0.1639], ["C", 1.0, 0.5, 0.1774], ["C", 0.1667, 0.8333, 0.1774], ["C", 0.0, 0.0, 0.1774], ["C", 0.1667, 0.3333, 0.1774], ["C", 0.3333, 0.6667, 0.1774], ["C", 0.3333, 0.1667, 0.1774], ["C", 0.5, 0.5, 0.1774], ["C", 0.6667, 0.8333, 0.1774], ["C", 0.5, 1.0, 0.1774], ["C", 0.6667, 0.3333, 0.1774], ["C", 0.8333, 0.6667, 0.1774], ["C", 0.8333, 0.1667, 0.1774], ["Si", 1.0, 0.5, 0.2185], ["Si", 0.1667, 0.8333, 0.2185], ["Si", 0.0, 0.0, 0.2185], ["Si", 0.1667, 0.3333, 0.2185], ["Si", 0.3333, 0.6667, 0.2185], ["Si", 0.3333, 0.1667, 0.2185], ["Si", 0.5, 0.5, 0.2185], ["Si", 0.6667, 0.8333, 0.2185], ["Si", 0.5, 1.0, 0.2185], ["Si", 0.6667, 0.3333, 0.2185], ["Si", 0.8333, 0.6667, 0.2185], ["Si", 0.8333, 0.1667, 0.2185], ["C", 0.1667, 0.6667, 0.2322], ["C", 0.3333, 0.0, 0.2322], ["C", 0.1667, 0.1667, 0.2322], ["C", 0.3333, 0.5, 0.2322], ["C", 0.5, 0.8333, 0.2322], ["C", 0.5, 0.3333, 0.2322], ["C", 0.6667, 0.6667, 0.2322], ["C", 0.8333, 0.0, 0.2322], ["C", 0.6667, 0.1667, 0.2322], ["C", 0.8333, 0.5, 0.2322], ["C", 0.0, 0.8333, 0.2322], ["C", 0.0, 0.3333, 0.2322], ["H", 0.1667, 0.6667, 0.2554], ["H", 0.3333, 0.0, 0.2554], ["H", 0.1667, 0.1667, 0.2554], ["H", 0.3333, 0.5, 0.2554], ["H", 0.5, 0.8333, 0.2554], ["H", 0.5, 0.3333, 0.2554], ["H", 0.6667, 0.6667, 0.2554], ["H", 0.8333, 0.0, 0.2554], ["H", 0.6667, 0.1667, 0.2554], ["H", 0.8333, 0.5, 0.2554], ["H", 0.0, 0.8333, 0.2554], ["H", 0.0, 0.3333, 0.2554], ["O", 0.999, 0.5267, 0.6287], ["O", 0.8481, 0.1837, 0.968], ["Ge", 0.3055, 0.7848, 0.6512], ["O", 0.2276, 0.8296, 0.7281], ["Ta", 0.3148, 0.7285, 0.7374], ["O", 0.0415, 0.1989, 0.7057], ["Ta", 0.3153, 0.6327, 0.8139], ["O", 0.7975, 0.316, 0.9217], ["O", 0.4208, 0.5401, 0.7986], ["Ge", 0.1347, 0.4761, 0.9479], ["Ge", 0.4427, 0.4156, 0.7724], ["Ta", 0.0971, 0.2362, 0.6621], ["O", 0.9555, 0.9235, 0.7934], ["O", 0.7287, 0.9328, 0.6864], ["O", 0.4031, 0.3342, 0.9091], ["O", 0.2823, 0.3659, 0.6801], ["O", 0.1392, 0.2615, 0.7622], ["Ge", 0.4476, 0.4436, 0.6984], ["O", 0.9757, 0.3121, 0.6633], ["O", 0.7467, 0.0403, 0.9187], ["O", 0.6027, 0.7263, 0.9094], ["O", 0.6949, 0.5114, 0.9173], ["O", 0.812, 0.8137, 0.7309], ["O", 0.8284, 0.6417, 0.9659], ["Ta", 0.6387, 0.9846, 0.6564], ["O", 0.6213, 0.5039, 0.7845], ["O", 0.4503, 0.8595, 0.6755], ["O", 0.8841, 0.3314, 0.7175], ["O", 0.0226, 0.0661, 0.6348], ["O", 0.8886, 0.2905, 0.8343], ["O", 0.2747, 0.5432, 0.8508], ["O", 0.1773, 0.8278, 0.6313], ["O", 0.3976, 0.0746, 0.8674], ["O", 0.1219, 0.513, 0.8025], ["Ge", 0.7509, 0.881, 0.9282], ["O", 0.2624, 0.2526, 0.8581], ["O", 0.1309, 0.0049, 0.7492], ["Ge", 0.5085, 0.3357, 0.6448], ["O", 0.5063, 0.4879, 0.63], ["O", 0.6535, 0.8463, 0.6302], ["O", 0.3614, 0.5293, 0.9025], ["O", 0.138, 0.1568, 0.9161], ["O", 0.5567, 0.6663, 0.8496], ["O", 0.6686, 0.1582, 0.6768], ["Ta", 0.9972, 0.8153, 0.7297], ["O", 0.4825, 0.9791, 0.6286], ["O", 0.7847, 0.1307, 0.6292], ["Ta", 0.5572, 0.0309, 0.851], ["O", 0.1914, 0.0301, 0.8188], ["O", 0.1592, 0.343, 0.9655], ["O", 0.3319, 0.669, 0.6282], ["O", 0.9369, 0.9705, 0.854], ["O", 0.4133, 0.415, 0.736], ["O", 0.4967, 0.5061, 0.9635], ["O", 0.981, 0.6133, 0.9224], ["O", 0.1424, 0.8528, 0.964], ["O", 0.9528, 0.5146, 0.8715], ["Ge", 0.6616, 0.7917, 0.7113], ["O", 0.9962, 0.2255, 0.8745], ["O", 0.2852, 0.138, 0.9625], ["Ta", 0.9853, 0.8631, 0.8305], ["O", 0.5384, 0.3837, 0.841], ["O", 0.3305, 0.7408, 0.7776], ["Ta", 0.2187, 0.3137, 0.8923], ["O", 0.9148, 0.2894, 0.7686], ["Ta", 0.1314, 0.1025, 0.7819], ["Ge", 0.9048, 0.1162, 0.8426], ["O", 0.9869, 0.7785, 0.689], ["Ge", 0.9885, 0.3313, 0.8025], ["Ta", 0.4319, 0.7042, 0.8767], ["O", 0.5421, 0.0392, 0.9616], ["O", 0.3498, 0.185, 0.6305], ["Ta", 0.8902, 0.3318, 0.8831], ["O", 0.0318, 0.1883, 0.8123], ["O", 0.9549, 0.6665, 0.7513], ["Ge", 0.8297, 0.3151, 0.6815], ["O", 0.5718, 0.6244, 0.6929], ["O", 0.2912, 0.6359, 0.9616], ["O", 0.9892, 0.4852, 0.9664], ["O", 0.5201, 0.3433, 0.6824], ["O", 0.6963, 0.2004, 0.8715], ["O", 0.8104, 0.6755, 0.8291], ["O", 0.4111, 0.8094, 0.8362], ["Ta", 0.9798, 0.6488, 0.6589], ["O", 0.1919, 0.5235, 0.7311], ["O", 0.8592, 0.6809, 0.6313], ["Ta", 0.6113, 0.562, 0.8243], ["Ta", 0.1122, 0.9894, 0.9391], ["O", 0.5244, 0.904, 0.884], ["Ta", 0.0412, 0.3252, 0.7341], ["Ta", 0.5266, 0.5173, 0.9236], ["O", 0.0861, 0.4054, 0.9124], ["Ta", 0.3794, 0.1739, 0.8373], ["O", 0.5071, 0.118, 0.8188], ["O", 0.1604, 0.6739, 0.6744], ["O", 0.1834, 0.3494, 0.6287], ["O", 0.6563, 0.3318, 0.629], ["O", 0.5149, 0.7889, 0.7307], ["O", 0.2576, 0.7045, 0.892], ["Ge", 0.7116, 0.1473, 0.9433], ["O", 0.6897, 0.346, 0.9651], ["O", 0.3462, 0.2479, 0.7905], ["O", 0.1561, 0.9, 0.9071], ["O", 0.9891, 0.0019, 0.9681], ["Ge", 0.8205, 0.5016, 0.9425], ["O", 0.7175, 0.0109, 0.8364], ["O", 0.8371, 0.4802, 0.6768], ["Ta", 0.0942, 0.7179, 0.8903], ["O", 0.6771, 0.8358, 0.9636], ["O", 0.9087, 0.8812, 0.9204], ["O", 0.0826, 0.7864, 0.8519]]}, "structure_after_r2scan": {"lattice_angstrom": [[9.228, 5.328, 0.0], [-9.228, 5.328, 0.0], [0.0, 0.0, 46.095]], "sites_fractional": [["Si", 0.9998, 0.5024, 0.594], ["Si", 0.1691, 0.8337, 0.5949], ["Si", 0.0046, 0.0131, 0.5981], ["Si", 0.1704, 0.3387, 0.5935], ["Si", 0.3344, 0.6679, 0.5929], ["Si", 0.3356, 0.1692, 0.5941], ["Si", 0.5022, 0.5003, 0.5945], ["Si", 0.6656, 0.8349, 0.5949], ["Si", 0.4983, 0.9981, 0.5932], ["Si", 0.6676, 0.3339, 0.5929], ["Si", 0.8377, 0.6703, 0.5958], ["Si", 0.8253, 0.1612, 0.595], ["C", 0.167, 0.668, 0.5801], ["C", 0.3325, 0.0009, 0.5811], ["C", 0.1691, 0.1701, 0.5814], ["C", 0.3369, 0.5027, 0.5805], ["C", 0.5008, 0.8339, 0.5796], ["C", 0.5008, 0.3342, 0.5799], ["C", 0.6691, 0.6687, 0.5823], ["C", 0.8356, 0.0005, 0.5817], ["C", 0.6647, 0.1665, 0.5802], ["C", 0.8335, 0.5024, 0.5805], ["C", 0.0037, 0.8412, 0.5835], ["C", 0.9975, 0.332, 0.5822], ["Si", 0.1666, 0.6671, 0.5397], ["Si", 0.3329, 0.9999, 0.54], ["Si", 0.1665, 0.1665, 0.5402], ["Si", 0.3343, 0.5005, 0.5397], ["Si", 0.5003, 0.8334, 0.5395], ["Si", 0.4999, 0.3334, 0.5395], ["Si", 0.6672, 0.667, 0.5406], ["Si", 0.8343, 0.9999, 0.5405], ["Si", 0.6663, 0.1663, 0.5396], ["Si", 0.8332, 0.5006, 0.5399], ["Si", 0.0007, 0.8355, 0.541], ["Si", 0.9989, 0.3326, 0.5404], ["C", 0.1667, 0.5, 0.5263], ["C", 0.3333, 0.8333, 0.5263], ["C", 0.1667, 1.0, 0.5263], ["C", 0.3333, 0.3333, 0.5263], ["C", 0.5, 0.6667, 0.5263], ["C", 0.5, 0.1667, 0.5263], ["C", 0.6667, 0.5, 0.5263], ["C", 0.8333, 0.8333, 0.5263], ["C", 0.6667, 1.0, 0.5263], ["C", 0.8333, 0.3333, 0.5263], ["C", 0.0, 0.6667, 0.5263], ["C", 0.0, 0.1667, 0.5263], ["Si", 0.1667, 0.5, 0.4853], ["Si", 0.3333, 0.8333, 0.4853], ["Si", 0.1667, 1.0, 0.4853], ["Si", 0.3333, 0.3333, 0.4853], ["Si", 0.5, 0.6667, 0.4853], ["Si", 0.5, 0.1667, 0.4853], ["Si", 0.6667, 0.5, 0.4853], ["Si", 0.8333, 0.8333, 0.4853], ["Si", 0.6667, 1.0, 0.4853], ["Si", 0.8333, 0.3333, 0.4853], ["Si", 0.0, 0.6667, 0.4853], ["Si", 0.0, 0.1667, 0.4853], ["C", 0.1667, 0.6667, 0.4716], ["C", 0.3333, 0.0, 0.4716], ["C", 0.1667, 0.1667, 0.4716], ["C", 0.3333, 0.5, 0.4716], ["C", 0.5, 0.8333, 0.4716], ["C", 0.5, 0.3333, 0.4716], ["C", 0.6667, 0.6667, 0.4716], ["C", 0.8333, 0.0, 0.4716], ["C", 0.6667, 0.1667, 0.4716], ["C", 0.8333, 0.5, 0.4716], ["C", 0.0, 0.8333, 0.4716], ["C", 0.0, 0.3333, 0.4716], ["Si", 0.1667, 0.6667, 0.4306], ["Si", 0.3333, 0.0, 0.4306], ["Si", 0.1667, 0.1667, 0.4306], ["Si", 0.3333, 0.5, 0.4306], ["Si", 0.5, 0.8333, 0.4306], ["Si", 0.5, 0.3333, 0.4306], ["Si", 0.6667, 0.6667, 0.4306], ["Si", 0.8333, 0.0, 0.4306], ["Si", 0.6667, 0.1667, 0.4306], ["Si", 0.8333, 0.5, 0.4306], ["Si", 0.0, 0.8333, 0.4306], ["Si", 0.0, 0.3333, 0.4306], ["C", 1.0, 0.5, 0.4171], ["C", 0.1667, 0.8333, 0.4171], ["C", 0.0, 0.0, 0.4171], ["C", 0.1667, 0.3333, 0.4171], ["C", 0.3333, 0.6667, 0.4171], ["C", 0.3333, 0.1667, 0.4171], ["C", 0.5, 0.5, 0.4171], ["C", 0.6667, 0.8333, 0.4171], ["C", 0.5, 1.0, 0.4171], ["C", 0.6667, 0.3333, 0.4171], ["C", 0.8333, 0.6667, 0.4171], ["C", 0.8333, 0.1667, 0.4171], ["Si", 1.0, 0.5, 0.376], ["Si", 0.1667, 0.8333, 0.376], ["Si", 0.0, 0.0, 0.376], ["Si", 0.1667, 0.3333, 0.376], ["Si", 0.3333, 0.6667, 0.376], ["Si", 0.3333, 0.1667, 0.376], ["Si", 0.5, 0.5, 0.376], ["Si", 0.6667, 0.8333, 0.376], ["Si", 0.5, 1.0, 0.376], ["Si", 0.6667, 0.3333, 0.376], ["Si", 0.8333, 0.6667, 0.376], ["Si", 0.8333, 0.1667, 0.376], ["C", 0.1667, 0.6667, 0.3623], ["C", 0.3333, 0.0, 0.3623], ["C", 0.1667, 0.1667, 0.3623], ["C", 0.3333, 0.5, 0.3623], ["C", 0.5, 0.8333, 0.3623], ["C", 0.5, 0.3333, 0.3623], ["C", 0.6667, 0.6667, 0.3623], ["C", 0.8333, 0.0, 0.3623], ["C", 0.6667, 0.1667, 0.3623], ["C", 0.8333, 0.5, 0.3623], ["C", 0.0, 0.8333, 0.3623], ["C", 0.0, 0.3333, 0.3623], ["H", 0.1667, 0.6667, 0.3391], ["H", 0.3333, 0.0, 0.3391], ["H", 0.1667, 0.1667, 0.3391], ["H", 0.3333, 0.5, 0.3391], ["H", 0.5, 0.8333, 0.3391], ["H", 0.5, 0.3333, 0.3391], ["H", 0.6667, 0.6667, 0.3391], ["H", 0.8333, 0.0, 0.3391], ["H", 0.6667, 0.1667, 0.3391], ["H", 0.8333, 0.5, 0.3391], ["H", 0.0, 0.8333, 0.3391], ["H", 0.0, 0.3333, 0.3391], ["Si", 0.9966, 0.4953, 0.0027], ["Si", 0.162, 0.8329, 0.9992], ["Si", 0.9956, 0.9975, 0.0025], ["Si", 0.165, 0.3298, 0.0013], ["Si", 0.3247, 0.6593, 0.9975], ["Si", 0.3235, 0.1577, 0.9973], ["Si", 0.4986, 0.4982, 0.9998], ["Si", 0.6686, 0.8311, 0.9989], ["Si", 0.5071, 0.0051, 0.9973], ["Si", 0.669, 0.334, 0.0005], ["Si", 0.8334, 0.6623, 0.0009], ["Si", 0.8353, 0.1667, 0.0027], ["C", 0.1644, 0.666, 0.0129], ["C", 0.3354, 0.9981, 0.0116], ["C", 0.1652, 0.1647, 0.0141], ["C", 0.333, 0.4993, 0.0132], ["C", 0.4972, 0.8303, 0.01], ["C", 0.4959, 0.3284, 0.0114], ["C", 0.6659, 0.6642, 0.0131], ["C", 0.8293, 0.997, 0.0148], ["C", 0.6669, 0.1669, 0.0141], ["C", 0.8325, 0.4975, 0.0151], ["C", 0.9973, 0.8307, 0.0146], ["C", 0.0014, 0.3324, 0.0155], ["Si", 0.1668, 0.6672, 0.0543], ["Si", 0.3342, 0.9999, 0.0535], ["Si", 0.167, 0.1666, 0.0547], ["Si", 0.3336, 0.5004, 0.0544], ["Si", 0.4988, 0.8325, 0.0533], ["Si", 0.4985, 0.3317, 0.0537], ["Si", 0.6665, 0.6665, 0.0544], ["Si", 0.8322, 0.9989, 0.0551], ["Si", 0.666, 0.1665, 0.0547], ["Si", 0.8332, 0.4996, 0.0554], ["Si", 0.9995, 0.8325, 0.0549], ["Si", 0.0004, 0.3331, 0.0556], ["C", 0.1667, 0.5, 0.0682], ["C", 0.3333, 0.8333, 0.0682], ["C", 0.1667, 1.0, 0.0682], ["C", 0.3333, 0.3333, 0.0682], ["C", 0.5, 0.6667, 0.0682], ["C", 0.5, 0.1667, 0.0682], ["C", 0.6667, 0.5, 0.0682], ["C", 0.8333, 0.8333, 0.0682], ["C", 0.6667, 1.0, 0.0682], ["C", 0.8333, 0.3333, 0.0682], ["C", 0.0, 0.6667, 0.0682], ["C", 0.0, 0.1667, 0.0682], ["Si", 0.1667, 0.5, 0.1092], ["Si", 0.3333, 0.8333, 0.1092], ["Si", 0.1667, 1.0, 0.1092], ["Si", 0.3333, 0.3333, 0.1092], ["Si", 0.5, 0.6667, 0.1092], ["Si", 0.5, 0.1667, 0.1092], ["Si", 0.6667, 0.5, 0.1092], ["Si", 0.8333, 0.8333, 0.1092], ["Si", 0.6667, 1.0, 0.1092], ["Si", 0.8333, 0.3333, 0.1092], ["Si", 0.0, 0.6667, 0.1092], ["Si", 0.0, 0.1667, 0.1092], ["C", 0.1667, 0.6667, 0.1229], ["C", 0.3333, 0.0, 0.1229], ["C", 0.1667, 0.1667, 0.1229], ["C", 0.3333, 0.5, 0.1229], ["C", 0.5, 0.8333, 0.1229], ["C", 0.5, 0.3333, 0.1229], ["C", 0.6667, 0.6667, 0.1229], ["C", 0.8333, 0.0, 0.1229], ["C", 0.6667, 0.1667, 0.1229], ["C", 0.8333, 0.5, 0.1229], ["C", 0.0, 0.8333, 0.1229], ["C", 0.0, 0.3333, 0.1229], ["Si", 0.1667, 0.6667, 0.1639], ["Si", 0.3333, 0.0, 0.1639], ["Si", 0.1667, 0.1667, 0.1639], ["Si", 0.3333, 0.5, 0.1639], ["Si", 0.5, 0.8333, 0.1639], ["Si", 0.5, 0.3333, 0.1639], ["Si", 0.6667, 0.6667, 0.1639], ["Si", 0.8333, 0.0, 0.1639], ["Si", 0.6667, 0.1667, 0.1639], ["Si", 0.8333, 0.5, 0.1639], ["Si", 0.0, 0.8333, 0.1639], ["Si", 0.0, 0.3333, 0.1639], ["C", 1.0, 0.5, 0.1774], ["C", 0.1667, 0.8333, 0.1774], ["C", 0.0, 0.0, 0.1774], ["C", 0.1667, 0.3333, 0.1774], ["C", 0.3333, 0.6667, 0.1774], ["C", 0.3333, 0.1667, 0.1774], ["C", 0.5, 0.5, 0.1774], ["C", 0.6667, 0.8333, 0.1774], ["C", 0.5, 1.0, 0.1774], ["C", 0.6667, 0.3333, 0.1774], ["C", 0.8333, 0.6667, 0.1774], ["C", 0.8333, 0.1667, 0.1774], ["Si", 1.0, 0.5, 0.2185], ["Si", 0.1667, 0.8333, 0.2185], ["Si", 0.0, 0.0, 0.2185], ["Si", 0.1667, 0.3333, 0.2185], ["Si", 0.3333, 0.6667, 0.2185], ["Si", 0.3333, 0.1667, 0.2185], ["Si", 0.5, 0.5, 0.2185], ["Si", 0.6667, 0.8333, 0.2185], ["Si", 0.5, 1.0, 0.2185], ["Si", 0.6667, 0.3333, 0.2185], ["Si", 0.8333, 0.6667, 0.2185], ["Si", 0.8333, 0.1667, 0.2185], ["C", 0.1667, 0.6667, 0.2322], ["C", 0.3333, 0.0, 0.2322], ["C", 0.1667, 0.1667, 0.2322], ["C", 0.3333, 0.5, 0.2322], ["C", 0.5, 0.8333, 0.2322], ["C", 0.5, 0.3333, 0.2322], ["C", 0.6667, 0.6667, 0.2322], ["C", 0.8333, 0.0, 0.2322], ["C", 0.6667, 0.1667, 0.2322], ["C", 0.8333, 0.5, 0.2322], ["C", 0.0, 0.8333, 0.2322], ["C", 0.0, 0.3333, 0.2322], ["H", 0.1667, 0.6667, 0.2554], ["H", 0.3333, 0.0, 0.2554], ["H", 0.1667, 0.1667, 0.2554], ["H", 0.3333, 0.5, 0.2554], ["H", 0.5, 0.8333, 0.2554], ["H", 0.5, 0.3333, 0.2554], ["H", 0.6667, 0.6667, 0.2554], ["H", 0.8333, 0.0, 0.2554], ["H", 0.6667, 0.1667, 0.2554], ["H", 0.8333, 0.5, 0.2554], ["H", 0.0, 0.8333, 0.2554], ["H", 0.0, 0.3333, 0.2554], ["O", 0.9979, 0.5187, 0.6286], ["O", 0.8476, 0.1754, 0.9677], ["Ge", 0.3049, 0.7799, 0.651], ["O", 0.2205, 0.8101, 0.7284], ["Ta", 0.3128, 0.7131, 0.7368], ["O", 0.04, 0.1833, 0.7053], ["Ta", 0.3215, 0.6146, 0.8124], ["O", 0.7935, 0.2967, 0.921], ["O", 0.4299, 0.5238, 0.7981], ["Ge", 0.1334, 0.4669, 0.9481], ["Ge", 0.4508, 0.3986, 0.7719], ["Ta", 0.0983, 0.2289, 0.6611], ["O", 0.9619, 0.9045, 0.7933], ["O", 0.7255, 0.9237, 0.6862], ["O", 0.402, 0.3204, 0.9102], ["O", 0.2817, 0.3553, 0.6808], ["O", 0.1449, 0.2467, 0.7622], ["Ge", 0.4495, 0.4331, 0.6979], ["O", 0.978, 0.3056, 0.6641], ["O", 0.748, 0.0252, 0.9184], ["O", 0.6041, 0.7129, 0.9094], ["O", 0.6958, 0.5013, 0.9174], ["O", 0.8115, 0.8061, 0.7309], ["O", 0.8315, 0.6418, 0.9658], ["Ta", 0.6389, 0.9799, 0.6558], ["O", 0.6277, 0.4828, 0.785], ["O", 0.4494, 0.856, 0.6754], ["O", 0.8906, 0.3265, 0.7178], ["O", 0.023, 0.0606, 0.6343], ["O", 0.8949, 0.2725, 0.8334], ["O", 0.2733, 0.5285, 0.8498], ["O", 0.1762, 0.823, 0.6314], ["O", 0.4038, 0.0583, 0.8677], ["O", 0.1307, 0.488, 0.8], ["Ge", 0.7524, 0.867, 0.9286], ["O", 0.2657, 0.2356, 0.8584], ["O", 0.1334, 0.9899, 0.749], ["Ge", 0.5089, 0.3308, 0.644], ["O", 0.5067, 0.4839, 0.6301], ["O", 0.6549, 0.8431, 0.63], ["O", 0.3628, 0.5148, 0.9015], ["O", 0.1372, 0.1402, 0.9156], ["O", 0.554, 0.6421, 0.8493], ["O", 0.6716, 0.1517, 0.6778], ["Ta", 0.9942, 0.8004, 0.7295], ["O", 0.4844, 0.977, 0.6287], ["O", 0.7858, 0.1284, 0.6293], ["Ta", 0.5637, 0.0133, 0.85], ["O", 0.1963, 0.014, 0.8191], ["O", 0.1585, 0.335, 0.9656], ["O", 0.3319, 0.6653, 0.6281], ["O", 0.9418, 0.9546, 0.8538], ["O", 0.4207, 0.3985, 0.7358], ["O", 0.498, 0.5012, 0.9636], ["O", 0.98, 0.6014, 0.9222], ["O", 0.1435, 0.8422, 0.9643], ["O", 0.9556, 0.4973, 0.8717], ["Ge", 0.6616, 0.7829, 0.7109], ["O", 0.9984, 0.2098, 0.8747], ["O", 0.2843, 0.1287, 0.9626], ["Ta", 0.989, 0.8468, 0.8303], ["O", 0.5436, 0.363, 0.8414], ["O", 0.3312, 0.724, 0.7773], ["Ta", 0.2213, 0.2981, 0.8924], ["O", 0.9129, 0.2608, 0.7679], ["Ta", 0.1383, 0.089, 0.7817], ["Ge", 0.9104, 0.101, 0.8427], ["O", 0.985, 0.7693, 0.689], ["Ge", 0.992, 0.309, 0.8013], ["Ta", 0.4312, 0.687, 0.8756], ["O", 0.5422, 0.0341, 0.9613], ["O", 0.3489, 0.1808, 0.6303], ["Ta", 0.8922, 0.3154, 0.8838], ["O", 0.0355, 0.1676, 0.8119], ["O", 0.944, 0.646, 0.7497], ["Ge", 0.832, 0.3089, 0.682], ["O", 0.5741, 0.6142, 0.6929], ["O", 0.2885, 0.6282, 0.9616], ["O", 0.9879, 0.4786, 0.9662], ["O", 0.5217, 0.3341, 0.6817], ["O", 0.7011, 0.1825, 0.8702], ["O", 0.8136, 0.6592, 0.8298], ["O", 0.4203, 0.793, 0.8349], ["Ta", 0.9793, 0.6407, 0.6581], ["O", 0.1961, 0.508, 0.7309], ["O", 0.8597, 0.6756, 0.6311], ["Ta", 0.6157, 0.5411, 0.8244], ["Ta", 0.1139, 0.9765, 0.9398], ["O", 0.5264, 0.8871, 0.8831], ["Ta", 0.0426, 0.3091, 0.7335], ["Ta", 0.5274, 0.5063, 0.9239], ["O", 0.0877, 0.3928, 0.9128], ["Ta", 0.3829, 0.1555, 0.8377], ["O", 0.5073, 0.0972, 0.8185], ["O", 0.1601, 0.6666, 0.6741], ["O", 0.1839, 0.3465, 0.6288], ["O", 0.6571, 0.3279, 0.6287], ["O", 0.5132, 0.7757, 0.7302], ["O", 0.26, 0.691, 0.8915], ["Ge", 0.711, 0.1317, 0.9427], ["O", 0.6916, 0.3454, 0.9649], ["O", 0.3523, 0.2313, 0.7902], ["O", 0.1572, 0.886, 0.9071], ["O", 0.989, 0.9931, 0.9675], ["Ge", 0.8223, 0.4998, 0.9435], ["O", 0.7231, 0.992, 0.836], ["O", 0.839, 0.4734, 0.6772], ["Ta", 0.0963, 0.7051, 0.8902], ["O", 0.6756, 0.8287, 0.9636], ["O", 0.9095, 0.8656, 0.9205], ["O", 0.0875, 0.7692, 0.8516]]}, "definitions": "The barrier for holes is the channel's valence edge less the insulator's, and that for electrons is the insulator's conduction edge less the channel's. By our own rule, the glass's valence edge passes over one filled level for every 20 anions, which in oxides usually puts it 0.2 to 0.7 eV under the highest, and with nitrogen can put it further. Its conduction edge passes over up to as many empty levels that are spread over fewer than ten atoms.", "run_times": ["r²SCAN and HSE06 on the channel's crystal (8 atoms): 8 s on 16 vCPUs (Intel Xeon).", "melt, quench and vibrations of the glass with PET-MAD, 6 runs (99 atoms): 1,919 to 2,270 s each on 4 vCPUs (AMD EPYC).", "r²SCAN relaxation of the glass in the DFT code, 6 runs (99 atoms): 188 to 647 s each on 16 vCPUs (AMD EPYC, Intel Xeon).", "levels of the glass in the DFT code, once with HSE06 and twice with dielectric-dependent PBE0, 6 runs (99 atoms): 262 to 554 s each on 16 vCPUs (AMD EPYC, Intel Xeon).", "melt and quench of the insulator on the channel with PET-MAD, 10 runs (279 atoms): 1,323 to 2,116 s each on 16 vCPUs (AMD EPYC).", "r²SCAN relaxation of the stack in the DFT code, 10 runs (375 atoms): 191 to 733 s each on 16 vCPUs (AMD EPYC, Intel Xeon)."]}